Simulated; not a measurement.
{"formula": "Rb3Er3PuS8", "space_group": "R-3m", "property": "refractive index and optical absorption", "method": {"name": "r²SCAN+rVV10 by independent particles, moved to HSE06's gap, without excitons, local fields, phonons or spin–orbit coupling", "program": "our DFT code", "known_error": "We have no test on magnets or with 4f electrons held in the core, and in our tests on 54 other crystals with direct gaps over 1.2 eV, it missed the refractive index measured below the gap by 3% on average."}, "notes": ["Spin–orbit coupling, which is left out, splits a partly filled f shell, and may change the gap and this spectrum markedly.", "The onsets share the error of HSE06's gap. We have no test on such magnets, and in our tests on four magnetic dioxides of actinides HSE06 missed the measured gap by 0.3 eV on average.", "Coordinates of k are in the reciprocal axes of the conventional cell.", "The remaining notes are on the crystal's structure and ground state.", "Er is calculated as trivalent, with its 4f electrons held in the core, so their moment and levels are left out. Its PAW file is pslibrary's, regenerated with an added f projector that was set by agreement with VASP.", "A partly filled 5f shell has several states in r²SCAN, and a calculation can end in one that is up to 0.1 eV per atom above the lowest, with another gap and another ranking of the magnetic orders.", "r²SCAN puts the filled 5f levels of plutonium too high and the empty ones too low, so the real gap may be much wider than r²SCAN's.", "r²SCAN+rVV10 can choose the wrong magnetic order, or give one to a crystal that really has none."], "caution": "Some of these results are doubtful; see the notes after them.", "structure": {"cell": {"a": 7.945, "c": 23.112}, "sites": [["Rb", "9d", 0.5, 0, 0.5], ["Er", "9e", 0.5, 0, 0], ["Pu", "3a", 0, 0, 0], ["S", "6c", 0, 0, 0.2699], ["S", "18h", 0.1658, 0.8342, 0.0627]], "relaxed_in": "r²SCAN+rVV10", "starting_structure": "a calculated one from the Alexandria database"}, "values": {"refractive_index_at_long_wavelengths": 2.15, "electronic_permittivity": 4.61, "refractive_index_at_589_nm": 2.34, "refractive_index_at_589_nm_by_polarisation": {"across c": 2.45, "along c": 2.1}, "birefringence_at_long_wavelengths": 0.188, "birefringence_at_589_nm": 0.362, "abbe_number": null, "onset_of_direct_absorption_at_1_per_μm_eV": 2.18, "onset_above_band_gap_eV": 0.22, "onset_of_direct_absorption_at_10_per_μm_eV": 4.04, "direct_absorption_at_589_nm_per_μm": 0, "efficiency_of_an_ideal_solar_cell_0.5_μm_thick_by_direct_absorption_percent": 16.5}, "ground_state": {"method": "r²SCAN+rVV10", "program": "our DFT code", "energy_above_hull_meV_per_atom": 15, "magnetic_order_without_4f_moments": "ferromagnetic", "kind_of_order_is_decided_in_this_method": false}, "notes_on_the_results": {"notes": ["Every transition is moved up by 1.16 eV, which makes the least direct gap 2.12 eV, as in HSE06. The band gap in HSE06 is 1.96 eV, and without phonons nothing is absorbed between the two.", "The transition across r²SCAN+rVV10's least direct gap, at the zone-boundary point k = (0, 0.5, 1), is forbidden or nearly so: its Kane energy 2|p|²/m is under 0.01 eV. The first transition at that point whose mean Kane energy is 1 eV or more lies 2.23 eV higher.", "Some polarisation reaches 1 per μm at 2.17 eV, and at 3.63 eV all of them do, a spread of 1.46 eV. By axis, it is first reached at 2.17 eV across c and 2.84 eV along c.", "Up to 9 eV, the mean ε₂, smoothed by 0.1 eV, has peaks of 0.81 at 2.6 eV, 0.95 at 3.2 eV and 4.6 at 5.6 eV.", "The mean index rises by 0.0633 from 656 to 486 nm, for an Abbe number of 21.2, which doesn't count, since the crystal absorbs at or near those wavelengths.", "Sunlight (AM1.5G) offers 15.5 mA/cm² above the band gap of 1.96 eV, of which a film 500 nm thick on a mirror, with no reflection at its front, absorbs 10.9 by direct transitions. With only the radiative loss of a perfect absorber with that gap, a film's efficiency would be 16.5%. That is as uncertain as the absorption near the edge.", "The shift exceeds the gap that it corrects, so the strength of the absorption near the edge is uncertain. Where that absorption is strong, the index is uncertain too, even at long wavelengths. In a magnet one shift for all transitions is crude, and those within an ion's own shell, which colour many such crystals, are missing. Its magnetic order, with its orbitals, has less symmetry than the given structure, and so adds to any difference between polarisations. Domains, or warmth, would average that part out. With Pu, spin–orbit coupling could lower the edge by anything from almost nothing to about 1.2 eV, and no value from this spectrum is corrected for that. If p, d or f levels of Pu form a band edge, spin–orbit coupling mixes them, which can brighten a weak or forbidden transition, though not one that parity forbids, and can shrink the spread between polarisations. The 4f electrons of Er are held in the core, so every transition from or to them is missing, and the real crystal can absorb light below these onsets. r²SCAN+rVV10 misplaces the f levels of Pu, so the transitions from or to them are unreliable.", "The order of its spins splits polarisations that the given structure makes alike, so the spread of the onsets is unsure, and the birefringence may owe something to that order.", "The remaining notes are on the crystal's structure and ground state.", "The ground state's moments on plutonium are the spins alone, without the orbital moments that spin–orbit coupling brings. The real moments on plutonium, and their order, may be quite different, or they may vanish.", "The magnetic order is undecided, since the lowest states are too close to rank with confidence.", "The gap depends on the order: in r²SCAN+rVV10 and on the same k-points, another state, with opposed spins and no net moment, has a gap that is 0.15 eV wider."]}, "run_times": {"this_property": ["Our DFT code, HSE06 single point with band energies, 2 runs (15 atoms, 3×3×3 k-mesh, bands at 6 k-points, spin-polarised): 13 to 18 min each on 16 vCPUs (Intel Xeon).", "Our DFT code, PBEsol+U single point, 3 runs (15 atoms, 9 k-points, spin-polarised): 12 to 94 s each on 4 vCPUs (Intel Xeon), summing to 2.6 min.", "Our DFT code, PBEsol+U search for the lowest filling of the orbitals (15 atoms, 9 k-points, spin-polarised, light settings): 99 s on 4 vCPUs (Intel Xeon).", "Our DFT code, r²SCAN+rVV10 single point with independent-particle optics, 2 runs (15 atoms, 100 k-points, spin-polarised): 2.3 min (1 k-point for the optics, 51 empty bands) and 18 min (102 empty bands, k·p interpolation between the k-points) on 16 vCPUs (Intel Xeon).", "Together these used 14 vCPU-hours."]}}